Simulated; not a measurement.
{"formula": "Tl3IrCl6", "space_group": "P2_1/c", "property": "orbital make-up of the electronic states", "method": {"name": "r²SCAN+rVV10, with Löwdin's projections of the states", "program": "our DFT code", "known_error": "In our tests on 61 crystals, our DFT code and VASP agreed within 0.05 eV on a centre and 1 point on a share nine times in ten, but another choice of orbitals often changes a share by 10 to 60% of itself, and typically moves a centre by 0.1 eV, or by 0.3 for an early metal's d and 0.7 for a metal's p."}, "notes": ["Our DFT code projects the states on free atoms' orbitals, made orthogonal by Löwdin's method, and our own script averages over energy, so counts and shares are approximate.", "A shell's centre is the mean energy of the middle 80% of its filled states, over all its element's atoms, and its marks are the means around their 10% and 90% points. Its count includes its share of the bonds, so a formally empty shell has one too.", "Energies are from the valence-band top, and states are counted down to −12 eV, or −17 for Tl 6s, Tl 6p and Cl 3p. A shell may have gaps between its marks, so its centre is a mean and needn't be a level. Weight in a distant band can pull a mark far out, and the centre too.", "The shares of the highest filled and the lowest empty state are means over any states that are degenerate with them. Those within 0.3 eV can differ, since a flatter band nearby can outweigh that state.", "The rest of the states lies in shells that aren't named, such as most elements' outer s, or in no orbital, as between the atoms. Most metals' empty p shells aren't projected on, so their neighbours' counts and shares take in part of that weight.", "These states are calculated without spin–orbit coupling, which would split Ir 5d and Tl 6p.", "The remaining notes are on the crystal's structure and ground state.", "In our tests on compounds of Rh, Ir, Pd, Pt or Au with oxygen or a halogen, the gap in r²SCAN+rVV10 was typically 30 to 50% narrower than HSE06's, which may itself be too wide.", "With spin–orbit coupling a gap in r²SCAN+rVV10 is usually too narrow, so it needn't be nearer the real one than the gap without."], "structure": {"cell": {"a": 6.669, "b": 8.008, "c": 11.875, "beta": 120.32}, "sites": [["Tl", "2a", 0, 0, 0], ["Tl", "4e", 0.2014, 0.0814, 0.7531], ["Ir", "2d", 0.5, 0, 0.5], ["Cl", "4e", 0.1713, 0.1464, 0.4719], ["Cl", "4e", 0.2952, 0.7549, 0.9398], ["Cl", "4e", 0.3917, 0.0506, 0.2816]], "relaxed_in": "r²SCAN+rVV10", "starting_structure": "a calculated one from the Alexandria database"}, "values": {"filled_shells": {"Tl 6s": {"electrons_per_atom": 1.9, "centre_eV": -3.97, "lower_mark_eV": -6.1, "upper_mark_eV": -1.4}, "Tl 6p": {"electrons_per_atom": 0.8, "centre_eV": null, "lower_mark_eV": null, "upper_mark_eV": -1.1}, "Ir 5d": {"electrons_per_atom": 7.4, "centre_eV": -2.3, "lower_mark_eV": -5.3, "upper_mark_eV": -0.2}, "Cl 3p": {"electrons_per_atom": 5.4, "centre_eV": -3.22, "lower_mark_eV": -5.4, "upper_mark_eV": -1.4}}, "shares_within_0.3_eV_of_the_valence_band_top_percent": {"Ir 5d": 55, "Cl 3p": 35, "Tl 6s": 6, "Tl 6p": 3, "the rest": 1}, "shares_within_0.3_eV_of_the_conduction_band_bottom_percent": {"Ir 5d": 41, "Cl 3p": 24, "Tl 6p": 23, "Tl 6s": 2, "the rest": 10}, "shares_of_the_highest_filled_state_percent": {"Ir 5d": 50, "Cl 3p": 38, "Tl 6s": 8, "Tl 6p": 3, "the rest": 1}, "shares_of_the_lowest_empty_state_percent": {"Ir 5d": 39, "Tl 6p": 31, "Cl 3p": 18, "the rest": 12}}, "ground_state": {"method": "r²SCAN+rVV10", "program": "our DFT code", "energy_above_hull_meV_per_atom": 33, "magnetic_order": "none"}, "notes_on_the_results": {"notes": ["Part of Tl 6p lies far down, among the s bands, which pull its lower mark down to −15.6 eV, and can pull its centre too, which comes out at −5.79 eV, so neither is given as a value.", "The remaining notes are on the crystal's structure and ground state.", "The crystal lies 33 meV per atom above another structure of this formula, one built by analogy with a form of K₃IrCl₆, in space group P2_1/c too but with its atoms arranged differently."]}, "run_times": {"this_property": ["Our DFT code, r²SCAN+rVV10 single point with density of states (20 atoms, 36 k-points, 378-point k-mesh for the density of states): 64 s on 16 vCPUs (Intel Xeon)."]}}